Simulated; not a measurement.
{"formula": "Li4RuIrO6", "space_group": "C2", "property": "magnetocrystalline anisotropy and orbital moments", "method": {"name": "r²SCAN with spin–orbit coupling, by second variation with a local stand-in for r²SCAN's exchange–correlation kernel in the spins' response", "program": "dft", "known_error": "Our tests hardly cover such a crystal, and so don't give its error."}, "notes": ["Orbital moments are means over a site's atoms, within atomic spheres, in second variation, and positive where parallel to the atom's spin.", "With so heavy an element, second variation can be a third off a self-consistent result.", "With 4d and 5d ions we have set three insulators against measurements, whose sizes are uncertain by a factor of two or three. For SrRu₂O₆ and NaOsO₃ r²SCAN gave the measured easy axis, but a smaller size, by up to about five times, or fifteen with canting left out. For (NH₄)₂ReF₆, with rubidium standing in for its ammonium, it gave about twice the size that a powder's susceptibility suggests, and the other sign.", "The finest k-mesh has 2,025 points, with 123 empty bands and a smearing of 0.05 eV.", "The anisotropy is for 0 K, and includes the dipolar energy. We haven't tested the orbital moments against measurements.", "An element's sites are numbered as they come in the structure.", "The remaining notes are on the crystal's structure and ground state.", "The ground state's two gaps alone don't show whether spin–orbit coupling has inverted the bands.", "With spin–orbit coupling a gap in r²SCAN is usually too narrow, unless the bands are inverted, so it needn't be nearer the real one than the gap without.", "The magnetic orders were compared without spin–orbit coupling, which is strong on Ru and Ir, and can change which is lowest.", "r²SCAN can choose the wrong magnetic order, or give one to a crystal that really has none."], "caution": "Some of these results are doubtful; see the notes after them.", "structure": {"cell": {"a": 5.054, "b": 8.748, "c": 5.123, "beta": 109.17}, "sites": [["Li", "2a", 0, 0, 0], ["Li", "2a", 0, 0.3185, 0], ["Li", "2a", 0, 0.6582, 0], ["Li", "2b", 0, 0.1585, 0.5], ["Ru", "2b", 0, 0.8254, 0.5], ["Ir", "2b", 0, 0.4918, 0.5], ["O", "4c", 0.2381, 0.6626, 0.7381], ["O", "4c", 0.2435, 0.9854, 0.7373], ["O", "4c", 0.2444, 0.8271, 0.2644]], "relaxed_in": "r²SCAN", "starting_structure": "a calculated one from the Open Quantum Materials Database"}, "values": {"anisotropy_constant_MJ_per_m3": 0.4, "anisotropy_energy_meV_per_magnetic_atom": 0.27, "hard_axis": "[0.30 0 1]", "direction_is_clear_of_the_known_error": null, "orbital_moments_μB": {"spins along [1 0 0.03]": {"Ru": 0.084, "Ir": 0.075, "O1": 0.008, "O2": 0.012, "O3": 0.013}, "spins along b": {"Ru": 0.084, "Ir": 0.078, "O1": 0.013, "O2": 0.01, "O3": 0.01}}}, "ground_state": {"method": "r²SCAN", "program": "dft", "energy_above_hull_meV_per_atom": 17, "magnetic_order": "antiferromagnetic"}, "notes_on_the_results": {"notes": ["In the calculated order, spins are parallel out to 5.05 Å, and opposed in all of the Ru–Ru pairs at 5.12 Å and in all at 5.90 Å. The real crystal's pattern can be another.", "These values may be far off, even in sign, since it is an insulator whose Ir has 3 of one spin's d orbitals, and 2 of the other's, over 80% full.", "Spin–orbit coupling is added to the collinear state by second variation. In r²SCAN the spin moments within atomic spheres are Ru ±1.41, Ir ±0.34, O1 ±0.10, O2 ±0.11, O3 ±0.11 μB. The magnetic atoms are taken to be those of Ru. Without spin–orbit coupling, and on a rough k-mesh, the gap is about 0.3 eV.", "The easiest direction comes out as [1 0 0.03]. Spins along b cost 0.27 meV per magnetic atom more, and along [0.30 0 1], the hardest, 14.14. The barrier between the first two is K = 0.40 MJ/m³, to within about 0.02 from the k-points and their smearing. In our tests on insulators semilocal functionals have missed by as much as this K, so which direction is easiest is in some doubt.", "In meV per magnetic atom, the energy along b less that along [1 0 0.03] is made of +0.267 from spin–orbit coupling in second variation and +0.000 from the dipolar fields of every atom's moment, an anion's too (without a sample's shape). Half the change in each element's spin–orbit energy is Li +0.000, Ru −0.221, Ir +0.631, O −0.002. That splits what two elements cause together equally between them, and would add up to the first part if second order were exact. Here the shares add up to +0.409, which is far from it, so they are at best a rough guide to which element causes the anisotropy.", "The remaining notes are on the crystal's structure and ground state.", "Without a U, the gap in r²SCAN of a compound with moments on an open d shell can be several times too narrow."]}, "run_times": {"this_property": ["r²SCAN single point with force-theorem magnetic anisotropy, 3 runs (24 atoms, 75 k-points, spin-polarised): from 65 s to 12 min (2,025-point k-mesh for the non-self-consistent bands) on 16 vCPUs (Intel Xeon), summing to 19 min.", "pymatgen, Ewald sums of magnetic dipoles: 1 s on 4 vCPUs (AMD EPYC).", "Together these used 5.2 vCPU-hours."]}}